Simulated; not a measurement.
{"series": "Loss of X from TaCl4X as a radical, in the gas", "what_changes": "the ligand X", "about": "These values are gathered from the members' own records, and the series may have further members that aren't given here. A pair of members is compared in the methods that have both. The methods disagree on it if two put it in opposite orders, each by more than any stated margin, and it's otherwise too close to tell if one is within that margin. Signs are counted likewise. A percentage is null where the mean size is within the margin. Agreement between methods doesn't show that they're right.", "quantities": [{"quantity": "the reaction's enthalpy at 298 K, in kJ/mol", "methods_and_checks": ["Single points, in Gaussian bases, on PBE0-D3(BJ) structures, with shared vibrational and spin–orbit terms. CCSD(T) is in a triple-zeta basis, with MP2's correction to quadruple zeta. A member may never have been made. The check that follows covers only the members that are marked as within it. On 30 measured transition metals' bond enthalpies (nearly all to F, Cl or methyl, and none of them to Zr or Hf), ωB97M-V is off by a mean of 18 kJ/mol (4.8%), and passes the marks that were set beforehand."], "members": [{"member": "TaCpCl4 (X = Cp)", "ωB97M-V": 274.1, "PBE0-D3(BJ)": 275.4, "r²SCAN-D4": 258.9, "ωB97M(2)": 302.6, "CCSD(T)": 287.5}, {"member": "Ta(allyl)Cl4 (X = allyl, allyl)", "note": "The DFT code warned of allyl in CCSD(T) (reference not lowest), so that method's value is less sure.", "ωB97M-V": 174.4, "PBE0-D3(BJ)": 173.3, "r²SCAN-D4": 162.6, "ωB97M(2)": 194.2, "CCSD(T)": 185.3}, {"member": "TaHCl4 (X = H)", "ωB97M-V": 237.1, "PBE0-D3(BJ)": 236.8, "r²SCAN-D4": 246.1, "ωB97M(2)": 245.5, "CCSD(T)": 246.3}, {"member": "TaMeCl4 (X = Me)", "note": "It's within the check.", "ωB97M-V": 221.3, "PBE0-D3(BJ)": 224.0, "r²SCAN-D4": 217.7, "ωB97M(2)": 232.6, "CCSD(T)": 226.0}, {"member": "TaEtCl4 (X = Et)", "note": "It's within the check.", "ωB97M-V": 206.1, "PBE0-D3(BJ)": 207.4, "r²SCAN-D4": 200.8, "ωB97M(2)": 221.2, "CCSD(T)": 216.4}, {"member": "Ta(nPr)Cl4 (X = nPr, propyl)", "note": "It's within the check.", "ωB97M-V": 209.0, "PBE0-D3(BJ)": 210.4, "r²SCAN-D4": 203.7, "ωB97M(2)": 225.1, "CCSD(T)": 220.5}, {"member": "Ta(iPr)Cl4 (X = iPr, isopropyl)", "note": "It's within the check.", "ωB97M-V": 191.1, "PBE0-D3(BJ)": 190.5, "r²SCAN-D4": 183.9, "ωB97M(2)": 209.4, "CCSD(T)": 205.4}, {"member": "Ta(nBu)Cl4 (X = nBu, butyl)", "note": "It's within the check.", "ωB97M-V": 210.1, "PBE0-D3(BJ)": 211.7, "r²SCAN-D4": 204.8, "ωB97M(2)": 226.6, "CCSD(T)": 222.0}, {"member": "Ta(iBu)Cl4 (X = iBu, isobutyl)", "note": "It's within the check.", "ωB97M-V": 210.5, "PBE0-D3(BJ)": 211.7, "r²SCAN-D4": 203.8, "ωB97M(2)": 226.1, "CCSD(T)": 221.0}, {"member": "Ta(tBu)Cl4 (X = tBu, tert-butyl)", "note": "It's within the check.", "ωB97M-V": 170.5, "PBE0-D3(BJ)": 165.7, "r²SCAN-D4": 158.6, "ωB97M(2)": 191.6, "CCSD(T)": 187.8}, {"member": "Ta(CH2SiMe3)Cl4 (X = CH2SiMe3, trimethylsilylmethyl)", "note": "It's within the check.", "ωB97M-V": 242.2, "PBE0-D3(BJ)": 245.4, "r²SCAN-D4": 236.2, "ωB97M(2)": 257.3, "CCSD(T)": 250.3}, {"member": "Ta(CH2Ph)Cl4 (X = CH2Ph, benzyl)", "note": "It's within the check.", "ωB97M-V": 183.3, "PBE0-D3(BJ)": 184.3, "r²SCAN-D4": 174.9, "ωB97M(2)": 205.1, "CCSD(T)": 197.5}, {"member": "Ta(CF3)Cl4 (X = CF3, trifluoromethyl)", "note": "It's within the check.", "ωB97M-V": 198.0, "PBE0-D3(BJ)": 187.8, "r²SCAN-D4": 196.7, "ωB97M(2)": 208.0, "CCSD(T)": 203.2}, {"member": "Ta(vinyl)Cl4 (X = vinyl, vinyl)", "ωB97M-V": 252.2, "PBE0-D3(BJ)": 255.8, "r²SCAN-D4": 250.5, "ωB97M(2)": 268.4, "CCSD(T)": 262.4}, {"member": "Ta(SiH3)Cl4 (X = SiH3, silyl)", "ωB97M-V": 179.5, "PBE0-D3(BJ)": 182.7, "r²SCAN-D4": 176.7, "ωB97M(2)": 190.4, "CCSD(T)": 186.9}, {"member": "Ta(SiMe3)Cl4 (X = SiMe3, trimethylsilyl)", "ωB97M-V": 197.7, "PBE0-D3(BJ)": 194.4, "r²SCAN-D4": 187.0, "ωB97M(2)": 208.5, "CCSD(T)": 205.4}, {"member": "Ta(SiCl3)Cl4 (X = SiCl3, trichlorosilyl)", "ωB97M-V": 182.3, "PBE0-D3(BJ)": 184.8, "r²SCAN-D4": 177.0, "ωB97M(2)": 196.9, "CCSD(T)": 192.3}, {"member": "Ta(GeH3)Cl4 (X = GeH3, germyl)", "ωB97M-V": 160.0, "PBE0-D3(BJ)": 172.1, "r²SCAN-D4": 169.3, "ωB97M(2)": 180.7, "CCSD(T)": 179.3}, {"member": "TaFCl4 (X = F)", "note": "It's within the check.", "ωB97M-V": 507.7, "PBE0-D3(BJ)": 504.3, "r²SCAN-D4": 528.9, "ωB97M(2)": 515.9, "CCSD(T)": 518.7}, {"member": "TaCl5 (X = Cl)", "note": "It's within the check.", "ωB97M-V": 341.2, "PBE0-D3(BJ)": 352.0, "r²SCAN-D4": 364.2, "ωB97M(2)": 351.8, "CCSD(T)": 346.9}, {"member": "TaCl4Br (X = Br)", "note": "It's within the check.", "ωB97M-V": 262.2, "PBE0-D3(BJ)": 284.2, "r²SCAN-D4": 295.7, "ωB97M(2)": 286.9, "CCSD(T)": 283.6}, {"member": "TaCl4I (X = I)", "note": "It's within the check. ωB97M-V's reaction energy is 28 kJ/mol below CCSD(T)'s 241 (both electronic), so the main value is unsure.", "ωB97M-V": 179.8, "PBE0-D3(BJ)": 207.0, "r²SCAN-D4": 212.3, "ωB97M(2)": 210.4, "CCSD(T)": 207.4}, {"member": "TaCl4(NH2) (X = NH2, amido)", "ωB97M-V": 346.3, "PBE0-D3(BJ)": 346.2, "r²SCAN-D4": 347.5, "ωB97M(2)": 360.4, "CCSD(T)": 354.7}, {"member": "TaCl4(NHMe) (X = NHMe, methylamido)", "ωB97M-V": 319.1, "PBE0-D3(BJ)": 319.2, "r²SCAN-D4": 318.1, "ωB97M(2)": 338.7, "CCSD(T)": 336.1}, {"member": "TaCl4(NHEt) (X = NHEt, ethylamido)", "ωB97M-V": 322.7, "PBE0-D3(BJ)": 322.6, "r²SCAN-D4": 321.0, "ωB97M(2)": 343.2, "CCSD(T)": 341.2}, {"member": "TaCl4(NHiPr) (X = NHiPr, isopropylamido)", "ωB97M-V": 328.5, "PBE0-D3(BJ)": 329.0, "r²SCAN-D4": 326.8, "ωB97M(2)": 349.6, "CCSD(T)": 346.9}, {"member": "TaCl4(NHtBu) (X = NHtBu, tert-butylamido)", "ωB97M-V": 318.8, "PBE0-D3(BJ)": 318.7, "r²SCAN-D4": 314.7, "ωB97M(2)": 339.2, "CCSD(T)": 336.1}, {"member": "TaCl4(NMe2) (X = NMe2, dimethylamido)", "ωB97M-V": 296.7, "PBE0-D3(BJ)": 296.9, "r²SCAN-D4": 294.1, "ωB97M(2)": 320.0, "CCSD(T)": 317.3}, {"member": "TaCl4(NEtMe) (X = NEtMe, ethylmethylamido)", "ωB97M-V": 298.3, "PBE0-D3(BJ)": 298.7, "r²SCAN-D4": 295.0, "ωB97M(2)": 322.4, "CCSD(T)": 320.4}, {"member": "TaCl4(NEt2) (X = NEt2, diethylamido)", "ωB97M-V": 299.6, "PBE0-D3(BJ)": 300.1, "r²SCAN-D4": 295.4, "ωB97M(2)": 324.5, "CCSD(T)": 322.9}, {"member": "TaCl4(NiPr2) (X = NiPr2, diisopropylamido)", "ωB97M-V": 297.2, "PBE0-D3(BJ)": 298.1, "r²SCAN-D4": 290.0, "ωB97M(2)": 321.9, "CCSD(T)": 318.6}, {"member": "TaCl4(NC4H8) (X = NC4H8, pyrrolidino)", "ωB97M-V": 304.1, "PBE0-D3(BJ)": 304.0, "r²SCAN-D4": 301.3, "ωB97M(2)": 329.7, "CCSD(T)": 326.6}, {"member": "TaCl4(NSi2H6) (X = NSi2H6, disilylamido)", "ωB97M-V": 364.2, "PBE0-D3(BJ)": 363.7, "r²SCAN-D4": 356.3, "ωB97M(2)": 386.4, "CCSD(T)": 384.3}, {"member": "TaCl4(hmds) (X = hmds, bis(trimethylsilyl)amido)", "ωB97M-V": 367.3, "PBE0-D3(BJ)": 366.1, "r²SCAN-D4": 353.9, "ωB97M(2)": 389.5, "CCSD(T)": 385.7}, {"member": "TaCl4(OH) (X = OH, hydroxo)", "ωB97M-V": 411.7, "PBE0-D3(BJ)": 410.6, "r²SCAN-D4": 423.4, "ωB97M(2)": 424.2, "CCSD(T)": 423.2}, {"member": "TaCl4(OMe) (X = OMe, methoxo)", "note": "ωB97M-V's reaction energy is 27 kJ/mol below CCSD(T)'s 418 (both electronic), so the main value is unsure.", "ωB97M-V": 373.4, "PBE0-D3(BJ)": 371.1, "r²SCAN-D4": 379.1, "ωB97M(2)": 396.1, "CCSD(T)": 400.6}, {"member": "TaCl4(OEt) (X = OEt, ethoxo)", "note": "ωB97M-V's reaction energy is 26 kJ/mol below CCSD(T)'s 423 (both electronic), so the main value is unsure.", "ωB97M-V": 379.0, "PBE0-D3(BJ)": 374.8, "r²SCAN-D4": 381.6, "ωB97M(2)": 400.5, "CCSD(T)": 405.2}, {"member": "TaCl4(OiPr) (X = OiPr, isopropoxo)", "ωB97M-V": 390.4, "PBE0-D3(BJ)": 386.9, "r²SCAN-D4": 392.3, "ωB97M(2)": 411.7, "CCSD(T)": 415.0}, {"member": "TaCl4(OtBu) (X = OtBu, tert-butoxo)", "ωB97M-V": 395.9, "PBE0-D3(BJ)": 391.8, "r²SCAN-D4": 395.5, "ωB97M(2)": 417.3, "CCSD(T)": 420.7}, {"member": "TaCl4(OCH2CF3) (X = OCH2CF3, 2,2,2-trifluoroethoxo)", "note": "ωB97M-V's reaction energy is 26 kJ/mol below CCSD(T)'s 414 (both electronic), so the main value is unsure.", "ωB97M-V": 371.6, "PBE0-D3(BJ)": 368.1, "r²SCAN-D4": 376.3, "ωB97M(2)": 393.2, "CCSD(T)": 398.1}, {"member": "TaCl4(OPh) (X = OPh, phenoxo)", "ωB97M-V": 299.6, "PBE0-D3(BJ)": 304.5, "r²SCAN-D4": 308.4, "ωB97M(2)": 322.8, "CCSD(T)": 322.9}, {"member": "TaCl4(OSiH3) (X = OSiH3, siloxo)", "ωB97M-V": 438.3, "PBE0-D3(BJ)": 435.7, "r²SCAN-D4": 440.2, "ωB97M(2)": 456.6, "CCSD(T)": 460.8}, {"member": "TaCl4(OSiMe3) (X = OSiMe3, trimethylsiloxo)", "ωB97M-V": 458.5, "PBE0-D3(BJ)": 455.9, "r²SCAN-D4": 457.4, "ωB97M(2)": 477.4, "CCSD(T)": 480.9}, {"member": "TaCl4(SH) (X = SH, sulfanyl)", "ωB97M-V": 265.0, "PBE0-D3(BJ)": 278.0, "r²SCAN-D4": 283.1, "ωB97M(2)": 281.7, "CCSD(T)": 276.2}, {"member": "TaCl4(SMe) (X = SMe, methanethiolato)", "ωB97M-V": 249.9, "PBE0-D3(BJ)": 262.5, "r²SCAN-D4": 267.7, "ωB97M(2)": 270.3, "CCSD(T)": 266.3}, {"member": "TaCl4(StBu) (X = StBu, tert-butanethiolato)", "ωB97M-V": 245.7, "PBE0-D3(BJ)": 260.7, "r²SCAN-D4": 264.5, "ωB97M(2)": 267.6, "CCSD(T)": 263.7}, {"member": "TaCl4(O2CH) (X = O2CH, formato)", "note": "CCSD(T) is unsure for O2CH, whose T1 diagnostic is 0.050. The DFT code warned of O2CH in CCSD(T) (other roots, reference not lowest), so that method's value is less sure.", "ωB97M-V": 401.5, "PBE0-D3(BJ)": 381.5, "r²SCAN-D4": 378.1, "ωB97M(2)": 415.8, "CCSD(T)": 419.8}, {"member": "TaCl4(OAc) (X = OAc, acetato)", "note": "The DFT code warned of OAc in CCSD(T) (other roots, reference not lowest), so that method's value is less sure.", "ωB97M-V": 412.8, "PBE0-D3(BJ)": 393.9, "r²SCAN-D4": 392.3, "ωB97M(2)": 424.6, "CCSD(T)": 426.6}, {"member": "TaCl4(acac) (X = acac, acetylacetonato)", "ωB97M-V": 401.4, "PBE0-D3(BJ)": 402.2, "r²SCAN-D4": 414.1, "ωB97M(2)": 420.8, "CCSD(T)": 417.1}, {"member": "TaCl4(hfac) (X = hfac, hexafluoroacetylacetonato)", "ωB97M-V": 389.5, "PBE0-D3(BJ)": 392.3, "r²SCAN-D4": 405.2, "ωB97M(2)": 410.7, "CCSD(T)": 407.1}, {"member": "TaCl4(Me-amd) (X = Me-amd, N,N'-dimethylacetamidinato)", "note": "The DFT code warned of Me-amd in CCSD(T) (reference not lowest), so that method's value is less sure.", "ωB97M-V": 375.0, "PBE0-D3(BJ)": 373.1, "r²SCAN-D4": 367.3, "ωB97M(2)": 400.2, "CCSD(T)": 393.9}, {"member": "TaCl4(iPr-amd) (X = iPr-amd, N,N'-diisopropylacetamidinato)", "ωB97M-V": 384.2, "PBE0-D3(BJ)": 381.9, "r²SCAN-D4": 370.9, "ωB97M(2)": 408.6, "CCSD(T)": 402.7}, {"member": "TaCl4(dmae) (X = dmae, 2-dimethylaminoethoxo)", "note": "ωB97M-V's reaction energy is 33 kJ/mol below CCSD(T)'s 515 (both electronic), so the main value is unsure.", "ωB97M-V": 463.2, "PBE0-D3(BJ)": 441.4, "r²SCAN-D4": 433.9, "ωB97M(2)": 489.9, "CCSD(T)": 496.5}, {"member": "TaCl4(dmp) (X = dmp, 3-dimethylaminopropyl)", "ωB97M-V": 303.3, "PBE0-D3(BJ)": 293.8, "r²SCAN-D4": 283.5, "ωB97M(2)": 325.4, "CCSD(T)": 319.1}], "agreement": {"margin": 4.0, "all methods": {"on_each_member's_sign": {"agree": 54, "disagree": 0}, "on_each_pair's_order": {"agree": 1320, "disagree": 39, "too_close_to_tell": 72}}, "PBE0-D3(BJ) against ωB97M-V": {"on_each_member's_sign": {"agree": 54, "disagree": 0}, "on_each_pair's_order": {"agree": 1359, "disagree": 14, "too_close_to_tell": 58}, "mean_difference": 0.42, "mean_absolute_difference_as_percent_of_the_mean_size": 1.7, "mean_absolute_difference_in_changes_between_members_as_percent_of_their_mean_size": 7.9}, "r²SCAN-D4 against ωB97M-V": {"on_each_member's_sign": {"agree": 54, "disagree": 0}, "on_each_pair's_order": {"agree": 1340, "disagree": 35, "too_close_to_tell": 56}, "mean_difference": -0.441, "mean_absolute_difference_as_percent_of_the_mean_size": 3.2, "mean_absolute_difference_in_changes_between_members_as_percent_of_their_mean_size": 13.6}, "ωB97M(2) against ωB97M-V": {"on_each_member's_sign": {"agree": 54, "disagree": 0}, "on_each_pair's_order": {"agree": 1369, "disagree": 0, "too_close_to_tell": 62}, "mean_difference": 19.1, "mean_absolute_difference_as_percent_of_the_mean_size": 6.4, "mean_absolute_difference_in_changes_between_members_as_percent_of_their_mean_size": 5.8}, "CCSD(T) against ωB97M-V": {"on_each_member's_sign": {"agree": 54, "disagree": 0}, "on_each_pair's_order": {"agree": 1365, "disagree": 1, "too_close_to_tell": 65}, "mean_difference": 16.6, "mean_absolute_difference_as_percent_of_the_mean_size": 5.5, "mean_absolute_difference_in_changes_between_members_as_percent_of_their_mean_size": 7.2}}}, {"quantity": "the length of the bond that breaks, in Å", "methods_and_checks": ["Relaxed in PBE0-D3(BJ), in the DFT code. On 33 measured gas-phase bond lengths, PBE0-D3(BJ) is off by a mean of 0.009 Å (0.5%), and passes the marks that were set beforehand."], "members": [{"member": "TaHCl4 (X = H)", "PBE0-D3(BJ)": 1.722}, {"member": "TaMeCl4 (X = Me)", "PBE0-D3(BJ)": 2.13}, {"member": "TaEtCl4 (X = Et)", "PBE0-D3(BJ)": 2.138}, {"member": "Ta(nPr)Cl4 (X = nPr, propyl)", "PBE0-D3(BJ)": 2.135}, {"member": "Ta(iPr)Cl4 (X = iPr, isopropyl)", "PBE0-D3(BJ)": 2.143}, {"member": "Ta(nBu)Cl4 (X = nBu, butyl)", "PBE0-D3(BJ)": 2.134}, {"member": "Ta(iBu)Cl4 (X = iBu, isobutyl)", "PBE0-D3(BJ)": 2.133}, {"member": "Ta(tBu)Cl4 (X = tBu, tert-butyl)", "PBE0-D3(BJ)": 2.146}, {"member": "Ta(CH2SiMe3)Cl4 (X = CH2SiMe3, trimethylsilylmethyl)", "PBE0-D3(BJ)": 2.088}, {"member": "Ta(CH2Ph)Cl4 (X = CH2Ph, benzyl)", "PBE0-D3(BJ)": 2.17}, {"member": "Ta(CF3)Cl4 (X = CF3, trifluoromethyl)", "PBE0-D3(BJ)": 2.257}, {"member": "Ta(vinyl)Cl4 (X = vinyl, vinyl)", "PBE0-D3(BJ)": 2.118}, {"member": "Ta(SiH3)Cl4 (X = SiH3, silyl)", "PBE0-D3(BJ)": 2.635}, {"member": "Ta(SiMe3)Cl4 (X = SiMe3, trimethylsilyl)", "PBE0-D3(BJ)": 2.668}, {"member": "Ta(SiCl3)Cl4 (X = SiCl3, trichlorosilyl)", "PBE0-D3(BJ)": 2.644}, {"member": "Ta(GeH3)Cl4 (X = GeH3, germyl)", "PBE0-D3(BJ)": 2.676}, {"member": "TaFCl4 (X = F)", "PBE0-D3(BJ)": 1.87}, {"member": "TaCl5 (X = Cl)", "PBE0-D3(BJ)": 2.313}, {"member": "TaCl4Br (X = Br)", "PBE0-D3(BJ)": 2.416}, {"member": "TaCl4I (X = I)", "PBE0-D3(BJ)": 2.639}, {"member": "TaCl4(NH2) (X = NH2, amido)", "PBE0-D3(BJ)": 1.941}, {"member": "TaCl4(NHMe) (X = NHMe, methylamido)", "PBE0-D3(BJ)": 1.933}, {"member": "TaCl4(NHEt) (X = NHEt, ethylamido)", "PBE0-D3(BJ)": 1.929}, {"member": "TaCl4(NHiPr) (X = NHiPr, isopropylamido)", "PBE0-D3(BJ)": 1.926}, {"member": "TaCl4(NHtBu) (X = NHtBu, tert-butylamido)", "PBE0-D3(BJ)": 1.917}, {"member": "TaCl4(NMe2) (X = NMe2, dimethylamido)", "PBE0-D3(BJ)": 1.899}, {"member": "TaCl4(NEtMe) (X = NEtMe, ethylmethylamido)", "PBE0-D3(BJ)": 1.899}, {"member": "TaCl4(NEt2) (X = NEt2, diethylamido)", "PBE0-D3(BJ)": 1.896}, {"member": "TaCl4(NiPr2) (X = NiPr2, diisopropylamido)", "PBE0-D3(BJ)": 1.898}, {"member": "TaCl4(NC4H8) (X = NC4H8, pyrrolidino)", "PBE0-D3(BJ)": 1.9}, {"member": "TaCl4(NSi2H6) (X = NSi2H6, disilylamido)", "PBE0-D3(BJ)": 1.91}, {"member": "TaCl4(hmds) (X = hmds, bis(trimethylsilyl)amido)", "PBE0-D3(BJ)": 1.905}, {"member": "TaCl4(OH) (X = OH, hydroxo)", "PBE0-D3(BJ)": 1.865}, {"member": "TaCl4(OMe) (X = OMe, methoxo)", "PBE0-D3(BJ)": 1.842}, {"member": "TaCl4(OEt) (X = OEt, ethoxo)", "PBE0-D3(BJ)": 1.816}, {"member": "TaCl4(OiPr) (X = OiPr, isopropoxo)", "PBE0-D3(BJ)": 1.809}, {"member": "TaCl4(OtBu) (X = OtBu, tert-butoxo)", "PBE0-D3(BJ)": 1.794}, {"member": "TaCl4(OCH2CF3) (X = OCH2CF3, 2,2,2-trifluoroethoxo)", "PBE0-D3(BJ)": 1.866}, {"member": "TaCl4(OPh) (X = OPh, phenoxo)", "PBE0-D3(BJ)": 1.859}, {"member": "TaCl4(OSiH3) (X = OSiH3, siloxo)", "PBE0-D3(BJ)": 1.831}, {"member": "TaCl4(OSiMe3) (X = OSiMe3, trimethylsiloxo)", "PBE0-D3(BJ)": 1.808}, {"member": "TaCl4(SH) (X = SH, sulfanyl)", "PBE0-D3(BJ)": 2.363}, {"member": "TaCl4(SMe) (X = SMe, methanethiolato)", "PBE0-D3(BJ)": 2.342}, {"member": "TaCl4(StBu) (X = StBu, tert-butanethiolato)", "PBE0-D3(BJ)": 2.314}]}]}